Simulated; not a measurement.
{"formula": "C5H4CuN3O", "space_group": "Pnma", "property": "Bader charges", "method": {"name": "r²SCAN+rVV10, with Bader's analysis of the density", "program": "our DFT code", "known_error": "In our tests on over 100 crystals, our DFT code's and VASP's mean charges of an element differed by 0.01 e in the median, and by about 0.3 e at most, in perchlorates, where our DFT code's match a calculation with all the electrons."}, "notes": ["Sites are numbered by element in the order of the structure's list, and are given only where an element's atoms differ by 0.05 e or more.", "A Bader charge is not an oxidation state: in a salt it's usually smaller, and in an alloy it also counts how the atoms share the space.", "Our own script averages the atoms' charges, and gives any maximum of the density on a bond between two like atoms of a non-metal or metalloid to those atoms.", "The remaining notes are on the crystal's structure and ground state.", "r²SCAN+rVV10 puts Cu's and Ag's filled d levels too high, so such a compound's gap is typically 0.6 to 1.1 eV too narrow, and can close."], "caution": "The crystal's structure or ground state is in some doubt; see the notes after the results.", "values": {"mean_charges_e": {"Cu": 0.83, "C": 0.81, "O": -1.26, "N": -1.36, "H": 0.11}, "charges_of_unlike_sites_e": {"C1": 1.99, "C2": 0.51, "C3": 0.52, "N1": -1.51, "N2": -1.29}, "mean_basin_volumes_Å3": {"Cu": 12.3, "C": 9.2, "O": 19.8, "N": 13.6, "H": 5.8}}, "structure": {"cell": {"a": 5.72, "b": 11.679, "c": 8.733}, "sites": [["Cu", "4c", 0.1832, 0.25, 0.147], ["C", "4c", 0.1208, 0.25, 0.4921], ["C", "8d", 0.0436, 0.5271, 0.8546], ["C", "8d", 0.1197, 0.0753, 0.9155], ["O", "4c", 0.1979, 0.25, 0.6192], ["N", "4c", 0.0411, 0.25, 0.3647], ["N", "8d", 0.077, 0.1039, 0.0623], ["H", "8d", 0.0771, 0.5498, 0.7364], ["H", "8d", 0.213, 0.1366, 0.8451]], "relaxed_in": "r²SCAN+rVV10", "starting_structure": "a measured one from the Crystallography Open Database"}, "ground_state": {"method": "r²SCAN+rVV10", "program": "our DFT code", "energy_above_hull_meV_per_atom": 247, "magnetic_order": "none"}, "notes_on_the_results": {"notes": ["The basins leave out 3% of the cell, where the density is under 0.001 electrons per bohr³.", "The remaining notes are on the crystal's structure and ground state.", "Its volume ends 6% smaller than in the measured structure from which it began."]}, "run_times": {"this_property": ["Our DFT code, r²SCAN+rVV10 single point with Bader charges (56 atoms, 80 k-points): 32 s on 16 vCPUs (AMD EPYC)."]}}